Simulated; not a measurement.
{"formula": "Y2PdSn6", "space_group": "Cmmm", "property": "relaxed structure and formation energy", "method": {"name": "r²SCAN", "program": "dft", "known_error": "On alloys and other crystals with few anions or none in our tests, it missed measured formation enthalpies by 0.05 eV per atom and volumes by 1.5% on average. Its competing phases and elements may have used any of our builds. Put on one zero, their energies agreed within 0.13 meV per atom in nine of ten, but about one magnetic run in fifty ended in another state."}, "notes": ["A learned potential took the relaxation's first steps, and DFT finished it. No distortion of lower symmetry was looked for, except any that an order of spins or orbitals brings, so the crystal may be unstable against one.", "The values with spin–orbit coupling rest on a further run, with no atom moved. All the others leave it out.", "The hull is built from a list of measured and predicted phases of these elements, in the same method. Most of those were relaxed by a learned potential and then loosely by DFT, which in a few left the potential's cell as it was.", "In our tests the cohesive energies of 22 transition metals missed by 0.4 eV per atom on average, and a compound carries its elements' errors in proportion.", "The states at the Fermi level are averaged over about 0.1 eV.", "A label such as Sn1 counts that element's sites, in the structure's order.", "The formation energy is relative to hcp Y (ferromagnetic in r²SCAN, unlike the real metal; the moments lower that metal by about 40 meV per Y atom), fcc Pd (ferromagnetic in r²SCAN, unlike the real metal; the moments lower that metal by about 10 meV per Pd atom) and grey Sn.", "Our list of phases has no other structure of this formula, so none was compared.", "r²SCAN puts grey tin, the reference for Sn, about 0.1 eV per atom too far below white tin, the metal (against the real difference in Mehl et al., arXiv:2010.07168). So a metal's formation energy can be about 0.1 eV too high for each Sn atom, as our fit to measured intermetallics also finds, with a wide scatter. That changes its energy above the hull only where elemental Sn is a competing phase."], "values": {"formation_energy_eV_per_atom": -0.553, "energy_above_hull_meV_per_atom": 0, "cohesive_energy_eV_per_atom": 4.1, "band_gap_eV": 0.0, "states_at_fermi_level_per_eV_per_atom": 0.31, "unenhanced_sommerfeld_coefficient_mJ_per_K2_per_mol_of_atoms": 0.74, "density_g_per_cm3": 7.35, "volume_Å3_per_atom": 25.0, "magnetic_order": "none", "formation_energy_with_spin_orbit_eV_per_atom": -0.551, "band_gap_with_spin_orbit_eV": 0.0, "states_at_fermi_level_with_spin_orbit_per_eV_per_atom": 0.32, "dimensions_of_bonding": 3, "is_polar": false, "nearest_neighbours_Å": {"Pd–Sn": 2.77, "Sn–Sn": 2.96, "Y–Sn": 3.19}, "neighbours": {"Y": "10 Sn at 3.19 to 3.47 Å", "Pd": "8 Sn at 2.77 Å [cube]", "Sn1": "2 Pd at 2.77 Å (107° apart), 5 Sn (4 at 3.12 and 1 at 3.31 Å) and 2 Y at 3.29 Å", "Sn2": "2 Pd at 2.77 Å (104° apart), 5 Sn (4 at 3.12 and 1 at 3.40 Å) and 2 Y at 3.28 Å", "Sn3": "2 Sn at 2.96 Å and 6 Y (4 at 3.19 and 2 at 3.47 Å)"}, "shortest_distances_of_other_pairs_Å": {"Y–Y": 3.99}, "lowest_mixture_of_other_formulas": [{"formula": "YPdSn2", "space_group": "Pnma", "share_of_atoms": 0.444, "formation_energy_eV_per_atom": -0.751, "structure_is_from": "Alexandria"}, {"formula": "Y2Sn5", "space_group": "Pmmn", "share_of_atoms": 0.389, "formation_energy_eV_per_atom": -0.549, "structure_is_by_analogy": true}, {"formula": "Sn", "share_of_atoms": 0.167}], "energy_above_that_mixture_meV_per_atom": -6}, "structure": {"cell": {"a": 4.376, "b": 23.092, "c": 4.454}, "sites": [["Y", "4i", 0, 0.1779, 0], ["Pd", "2c", 0.5, 0, 0.5], ["Sn", "4i", 0, 0.4283, 0], ["Sn", "4j", 0, 0.0736, 0.5], ["Sn", "4j", 0, 0.2932, 0.5]], "relaxed_in": "r²SCAN", "before_relaxation": {"source": "a calculated one from the Open Quantum Materials Database", "space_group": "Cmmm", "cell": {"a": 4.404, "b": 23.03, "c": 4.473}, "sites": [["Y", "4i", 0, 0.1792, 0], ["Pd", "2c", 0.5, 0, 0.5], ["Sn", "4i", 0, 0.4267, 0], ["Sn", "4j", 0, 0.0747, 0.5], ["Sn", "4j", 0, 0.2943, 0.5]]}}, "notes_on_the_results": {"notes": ["The relaxed crystal is itself among the listed phases, one from OQMD.", "No lower state came from starting with parallel spins."]}, "run_times": {"relaxation_and_ground_state": ["The learned potential PET-MAD, first guess at the structure, which DFT may not use (9 atoms): 24 s on 4 vCPUs (Intel Xeon).", "r²SCAN single point, 5 runs (9 atoms): from 7 s (160 k-points, light settings) to 63 s (480 k-points) on 4 vCPUs, summing to 2.2 min.", "r²SCAN relaxation (9 atoms, 160 k-points, 5 steps): 44 s on 4 vCPUs (Intel Xeon Platinum 8488C).", "r²SCAN single point with band energies (9 atoms, 243 k-points, bands at 198 k-points): 43 s on 4 vCPUs (Intel Xeon Platinum 8488C).", "r²SCAN single point with density of states (9 atoms, 100 k-points, 800-point k-mesh for the density of states): 18 s on 4 vCPUs (AMD EPYC).", "r²SCAN+SOC single point with density of states (9 atoms, 100 k-points, 800-point k-mesh for the density of states): 26 s on 16 vCPUs (AMD EPYC).", "Together these used 24 vCPU-minutes."]}}